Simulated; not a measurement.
{"formula": "Na3PdGa3O8", "space_group": "R-3m", "property": "band gap", "method": {"name": "HSE06, without phonons or spin–orbit coupling, but for the values that name the coupling", "program": "dft", "known_error": "We have no test on such crystals, and in our tests on nine compounds of Pd, Pt or Ir without moments, none an oxide, fluoride or chloride, HSE06 missed the measured gap by 0.3 eV on average, either way."}, "notes": ["If this gap lies between the filled and the empty d levels of Pd, excitations within that shell can absorb light far below it.", "Coordinates of k are in the reciprocal axes of the conventional cell."], "values": {"band_gap_eV": 3.53, "gap_type": "indirect", "valence_top_at": "Γ", "conduction_bottom_at": "zone-boundary point k = (0, 0.5, 1)", "least_direct_gap_eV": 3.99, "least_direct_gap_at": "zone-boundary point k = (0, 0.5, 1)", "band_gap_with_spin_orbit_eV": 3.51}, "structure": {"cell": {"a": 5.958, "c": 16.108}, "sites": [["Na", "9d", 0.5, 0, 0.5], ["Pd", "3a", 0, 0, 0], ["Ga", "9e", 0.5, 0, 0], ["O", "6c", 0, 0, 0.2678], ["O", "18h", 0.1666, 0.8334, 0.0642]], "relaxed_in": "r²SCAN", "starting_structure": "a calculated one from the Alexandria database"}, "ground_state": {"method": "r²SCAN", "program": "dft", "energy_above_hull_meV_per_atom": 0, "band_gap_eV": 2.28, "magnetic_order": "none"}, "notes_on_the_results": {"notes": ["The gap with spin–orbit coupling is HSE06's, less the 0.02 eV that the coupling takes from the gap in r²SCAN on this structure."]}, "run_times": {"this_property": ["HSE06 single point (15 atoms, 4×4×4 k-mesh): 10 s on 16 vCPUs (AMD EPYC).", "r²SCAN+SOC single point with band energies (15 atoms, 4×4×4 k-mesh, with a search for the band edges over many further k-points): 13 s on 16 vCPUs (Intel Xeon).", "Together these used 6.1 vCPU-minutes.", "Of these, the runs added for a study of the band edges with spin–orbit coupling (methods run: r²SCAN+SOC) used 3.5 vCPU-minutes.", "A calculation may also rest on runs that weren't added for it."]}}